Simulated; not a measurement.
{"formula": "La2Rh5B4", "space_group": "Fmmm", "property": "phonon-limited electrical resistivity", "method": {"name": "Harmonic phonons and their coupling to the electrons by linear response in r²SCAN, without spin–orbit coupling, and then the Boltzmann equation, whose result our own script scales to the converged plasma energy", "program": "dft", "known_error": "In our tests it gave 0.35 to 1.6 times the measured resistivities of 37 compounds, and typically 0.85 times."}, "notes": ["The mesh of phonons stands for a supercell 11 Å wide. The electrons' smearing of 0.4 eV, with which the phonons were calculated, can hide a weak charge-density wave. For the sums over the Fermi surface, the phonons and their coupling were interpolated onto a much denser mesh.", "The resistivity that is given without an axis is the inverse of the conductivity's mean over directions, the mean free path is a mean too, and the plasma energy a root mean square.", "The mean free path isn't scaled to the converged plasma energy, and its convergence with the mesh for the Fermi surface wasn't checked. With an eighth of the points on the mesh for the Fermi surface, the resistivity comes out within 1%, and the wire's differs by under 1%. The full mesh's density of states is within 3% of the converged one. The phonons' own mesh wasn't refined.", "In our tests on 20 superconductors, λ in r²SCAN was typically 1.5 times the value inferred from experiment."], "values": {"resistivity_300K_microohm_cm": 47, "resistivity_by_axis_300K_microohm_cm": {"a": 62, "b": 26, "c": 100}, "resistivity_rise_300K_percent_per_K": 0.4, "resistivity_77K_microohm_cm": 6.6, "resistivity_of_8nm_wire_along_best_of_three_axes_300K_microohm_cm": 36, "current_weighted_mean_free_path_300K_nm": 6.0, "drude_lifetime_300K_fs": 14, "electronic_thermal_conductivity_by_wiedemann_franz_300K_W_per_m_K": 16, "plasma_energy_eV": 2.7, "plasma_energy_by_axis_eV": {"a": 2.2, "b": 3.7, "c": 1.9}, "root_mean_square_fermi_speed_1e6_m_per_s": 0.34, "states_of_both_spins_at_fermi_level_per_eV_per_atom": 0.35, "electron_phonon_coupling_lambda": 0.35, "transport_electron_phonon_coupling": 0.34, "phonon_energy_below_which_half_of_the_transport_coupling_lies_meV": 16, "phonon_energy_below_which_half_of_the_resistivity_at_77K_lies_meV": 13}, "structure": {"cell": {"a": 5.52, "b": 10.048, "c": 11.31}, "sites": [["La", "8i", 0, 0, 0.3571], ["Rh", "4a", 0, 0, 0], ["Rh", "8e", 0.25, 0.25, 0], ["Rh", "8f", 0.25, 0.25, 0.25], ["B", "16m", 0, 0.1626, 0.1293]], "relaxed_in": "r²SCAN", "starting_structure": "a measured one from the Crystallography Open Database"}, "ground_state": {"method": "r²SCAN", "program": "dft", "energy_above_hull_meV_per_atom": 0, "magnetic_order": "none"}, "notes_on_the_results": {"notes": ["In μΩ cm, the resistivity is 1207 times the transport coupling, λ_tr, over the square of the plasma energy in eV, times 0.90 for how fully 300 K excites the phonons, and times 0.94 for the rest: the current favours the states that scatter least, and the bands change within kT of the Fermi level. The rise with temperature and the value at 77 K are by Ziman's formula, which at 77 K lay 10 to 80% above the full Boltzmann equation in our tests.", "The wire is a square one along b, the best of three directions at right angles, whose walls scatter every electron diffusely. Wires in other directions may differ: in our two tests on cubic metals, they gave up to 7% more in NiAl, and about twice as much in ReO₃."]}, "run_times": {"this_property": ["r²SCAN single point, 2 runs (11 atoms): 6 s (4×4×4 k-mesh) and 20 s (640 k-points) on 4 vCPUs (AMD EPYC).", "r²SCAN relaxation (11 atoms, 256 k-points, 2 steps): 7 s on 16 vCPUs (AMD EPYC).", "r²SCAN DFPT electron–phonon coupling with its ground state, Boltzmann resistivity and Eliashberg equations (11 atoms, 6×6×6 k-mesh, 2×2×2 q-mesh, 16×16×16 fine k- and q-mesh): 22 min on 60 vCPUs (Intel Xeon).", "Together these used 22 vCPU-hours."]}}